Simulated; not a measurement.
{"material": "amorphous SiO₂/largely crystalline HfO₂ with an oxide layer of 75% W and 25% Lu", "family": "dipole layers between amorphous silica and largely crystalline hafnia", "design": {"dopant": "Lu", "codopant": "W", "share": 75}, "added_cations_1e14_per_cm2": {"Lu": 1.81, "W": 5.44}, "method": "Learned potentials made this structure. NEP89 quenched the two films, and PET-MAD relaxed them, and then, with every mass set to 25 u, melted the middle of the stack at 5000 K, held it at 3200 K for 4.5 ps, cooled it to 1400 K in 9 ps and then to 100 K, and relaxed it. r²SCAN at 500 eV (PAW, Γ point, dipole correction) then relaxed it for up to 12 steps, towards 0.12 eV/Å. Atoms tagged 0 stayed where the potentials put them, and those tagged 2 moved as one body. The undoped stacks' and crystalline oxides' values were calculated beforehand in the DFT code, with the same PAW files. A threshold shift is the vacuum step of a blank, which is the same stack with a layer of HfO₂, less this stack's.", "check_against_measurements": "This method missed its check: for six elements, differences between mean shifts were 0.32 V off, where 0.25 was allowed and predicting no change gives 0.44. That supports a large change's direction, and not its size. The other quantities are unchecked. No measured shift was compared for Lu. No measured shift was compared for W.", "limits": "There is no silicon channel, gate metal or fixed charge, and the layer was put at the interface by hand. The potentials have no explicit long-range electrostatics. PET-MAD's energies favour large dipoles more than r²SCAN's do, so it probably exaggerates differences between layers. The slab's free faces can set its gap. The melt's height is fixed by an assumed volume for each oxide, which the added thickness mostly repeats.", "note": "This is one small glass. Its step scatters from glass to glass by 0.6 to 1.2 V, depending on the layer, so only the mean of many is a prediction. A state's shares are as the DFT code divides it among the atoms, and another division would give other shares.", "zero_of_the_shifts": "The blank only adds HfO₂ to HfO₂, which should shift nothing, yet its vacuum step lies 0.26 ± 0.05 V from that of the stack with no layer, for an unknown cause. So the zero of these shifts is unsure by about that much, and those from the blank were mostly more negative than the measured ones. This layer's mean shift is negative from the blank and positive from the stack with no layer, so the calculation doesn't show which way it moves a threshold.", "threshold_shift_of_all_cells_V": {"mean": -0.038, "standard_error": 0.074, "cells": 126, "mean_from_the_stack_with_no_layer": 0.243}, "r2SCAN": {"vacuum_step_hafnia_less_silica_eV": -0.701, "slab_gap_eV": 2.547, "highest_filled_state_shares": {"O": 0.95, "Si": 0.0, "Hf": 0.05, "W": 0.0, "Lu": 0.0}, "lowest_empty_state_shares": {"O": 0.38, "Si": 0.0, "Hf": 0.09, "W": 0.53, "Lu": 0.0}, "threshold_shift_V": -0.843, "largest_force_left_eV_per_angstrom": 0.116, "dopants": {"Lu": {"effective_coordination_number": 5.07, "oxygen_bond_angstrom": 2.175, "share_of_its_oxygens_on_Si": 0.0, "share_of_its_oxygens_on_Hf": 0.82}, "W": {"effective_coordination_number": 4.65, "oxygen_bond_angstrom": 1.845, "share_of_its_oxygens_on_Si": 0.07, "share_of_its_oxygens_on_Hf": 0.76}}, "Si_O_Si_bridges": 46, "oxygens_on_one_Si": 4, "O_O_bonds": 0}, "structure_from_the_learned_potentials": {"cell_angstrom": [10.5, 10.5, 31.0], "elements": "O Si Si Si O O O Si O O O O O O O Si O O Si Si O O Si O O Si O O Si O Si O Si O Si O O O Si O O O O O Si Si O O O Si O O O O Si O O Si O O O O O Si O Si O Si Si Si O O O O O Hf O Hf O O Hf Hf Hf Hf Hf O O O Hf O O O O Hf O Hf O O O O O O O O O O O O O Hf O Hf Hf O Hf Hf O O O O Hf Hf O O O Hf O O Hf O Hf Hf Hf O O O Hf O O O O Hf O O O W O O W O O W O O O O O O O W Lu O Lu O O O O O O W O O W", "tags": "11101010011010101100010010001110100001111110111101101010100001010011101011112111111121212122222122121222122212212221111121112221112222112212212111111111111111111111111111111", "positions_angstrom": [[1.6, 8.483, 13.149], [6.42, 9.758, 10.597], [2.168, 7.254, 12.198], [6.634, 8.382, 7.751], [5.563, 1.52, 13.129], [3.826, 2.789, 9.066], [7.763, 9.703, 11.478], [9.465, 2.589, 8.518], [0.504, 2.255, 8.055], [8.508, 7.366, 12.618], [1.792, 7.498, 10.614], [0.215, 10.23, 8.012], [5.321, 8.807, 11.283], [9.564, 5.928, 6.331], [5.929, 0.807, 10.59], [0.152, 10.073, 6.377], [10.409, 3.615, 12.122], [8.09, 4.0, 11.087], [8.408, 1.641, 6.082], [4.251, 2.934, 7.526], [5.741, 6.997, 7.753], [4.779, 9.554, 13.685], [5.97, 5.375, 7.674], [7.142, 5.053, 6.61], [6.517, 5.969, 11.426], [5.689, 0.572, 6.344], [8.088, 7.968, 7.208], [10.138, 7.206, 8.642], [9.122, 2.861, 11.506], [1.596, 5.766, 12.575], [6.638, 4.538, 10.688], [8.391, 1.663, 7.717], [2.767, 2.501, 10.297], [6.766, 9.087, 9.193], [2.854, 0.858, 6.39], [1.548, 0.157, 5.717], [4.211, 0.313, 5.674], [1.622, 1.319, 10.126], [0.235, 7.208, 10.126], [7.594, 5.141, 13.706], [5.637, 3.411, 11.251], [10.364, 7.749, 14.822], [2.057, 3.91, 10.683], [4.683, 4.481, 7.227], [8.97, 8.795, 12.041], [4.98, 8.245, 12.756], [6.112, 7.391, 13.515], [9.405, 2.144, 10.077], [3.076, 2.492, 6.464], [5.697, 0.299, 14.168], [10.492, 5.668, 10.574], [6.43, 4.784, 9.109], [9.986, 8.435, 10.864], [9.149, 4.119, 8.122], [7.209, 6.421, 12.834], [2.651, 0.53, 8.0], [3.729, 7.271, 12.525], [9.586, 7.378, 7.108], [9.504, 0.503, 5.683], [8.792, 3.213, 5.683], [6.974, 1.133, 5.493], [3.63, 1.873, 11.497], [6.045, 9.573, 6.838], [5.233, 1.891, 11.599], [5.433, 1.809, 7.38], [8.686, 4.574, 6.628], [8.624, 1.794, 12.626], [8.736, 0.596, 13.719], [0.92, 4.719, 11.513], [1.196, 0.878, 8.634], [7.319, 10.497, 14.261], [10.424, 8.464, 6.211], [8.55, 2.611, 21.799], [3.0, 5.779, 19.909], [4.842, 0.808, 18.164], [6.758, 9.091, 21.452], [10.206, 1.319, 23.692], [3.302, 4.092, 21.13], [4.973, 8.002, 21.882], [8.299, 5.078, 21.073], [0.659, 9.205, 18.812], [6.671, 3.987, 21.454], [1.281, 1.454, 20.038], [4.962, 1.625, 19.991], [6.706, 5.098, 25.08], [3.176, 1.166, 20.699], [4.957, 9.05, 25.445], [4.922, 2.792, 21.833], [4.958, 7.682, 23.974], [2.052, 3.3, 19.594], [3.202, 3.848, 23.494], [6.706, 6.566, 23.686], [10.209, 3.847, 23.497], [10.206, 5.096, 25.083], [3.204, 1.318, 23.689], [6.36, 1.828, 16.889], [4.953, 3.801, 25.445], [1.459, 9.047, 25.446], [2.035, 7.739, 21.803], [10.205, 6.566, 23.69], [1.982, 0.389, 18.204], [1.458, 3.8, 25.457], [1.455, 0.989, 25.507], [8.456, 0.993, 25.506], [0.574, 8.969, 16.695], [8.452, 6.245, 25.504], [6.713, 3.845, 23.497], [4.957, 0.991, 25.499], [0.346, 5.874, 16.829], [4.956, 2.432, 23.973], [6.713, 9.095, 23.491], [3.261, 1.1, 16.848], [1.455, 7.681, 23.972], [1.455, 6.243, 25.504], [8.457, 7.684, 23.972], [10.165, 3.996, 21.369], [9.359, 8.004, 18.126], [6.658, 7.899, 19.815], [8.265, 6.4, 16.172], [10.405, 7.947, 20.434], [10.206, 10.344, 25.077], [3.356, 9.591, 21.34], [1.479, 9.959, 20.588], [7.248, 2.494, 15.269], [3.208, 6.567, 23.69], [6.708, 10.347, 25.076], [10.208, 9.096, 23.49], [5.292, 10.499, 21.181], [4.826, 6.992, 20.047], [8.259, 7.821, 21.882], [1.455, 2.434, 23.981], [8.458, 2.436, 23.979], [3.205, 10.343, 25.076], [8.461, 3.801, 25.456], [4.536, 3.553, 19.295], [5.126, 5.303, 21.293], [3.205, 5.096, 25.081], [6.71, 1.318, 23.686], [5.122, 0.61, 15.649], [4.958, 6.244, 25.507], [8.459, 9.05, 25.447], [7.554, 4.433, 15.529], [3.205, 9.095, 23.489], [1.133, 2.502, 21.822], [1.441, 5.165, 21.699], [1.551, 8.877, 15.003], [2.203, 0.084, 15.319], [3.747, 8.596, 19.705], [9.806, 7.225, 16.493], [9.59, 9.828, 13.145], [7.818, 1.133, 18.187], [8.511, 1.469, 19.848], [1.617, 7.348, 18.769], [9.689, 3.855, 15.545], [1.512, 2.616, 16.783], [5.543, 5.942, 18.455], [6.876, 2.505, 20.006], [6.793, 3.716, 17.477], [10.009, 0.351, 19.304], [1.304, 6.719, 20.503], [1.589, 4.721, 18.157], [8.021, 0.12, 20.894], [8.578, 6.915, 20.01], [3.28, 5.176, 17.089], [5.636, 5.162, 15.796], [9.752, 1.09, 14.946], [9.932, 2.737, 19.706], [10.486, 5.434, 19.745], [2.782, 7.854, 15.522], [0.363, 2.542, 15.348], [1.402, 2.866, 14.052], [4.432, 2.816, 16.717], [4.949, 4.617, 17.375]]}, "structure_after_r2SCAN": {"cell_angstrom": [10.5, 10.5, 31.0], "elements": "O Si Si Si O O O Si O O O O O O O Si O O Si Si O O Si O O Si O O Si O Si O Si O Si O O O Si O O O O O Si Si O O O Si O O O O Si O O Si O O O O O Si O Si O Si Si Si O O O O O Hf O Hf O O Hf Hf Hf Hf Hf O O O Hf O O O O Hf O Hf O O O O O O O O O O O O O Hf O Hf Hf O Hf Hf O O O O Hf Hf O O O Hf O O Hf O Hf Hf Hf O O O Hf O O O O Hf O O O W O O W O O W O O O O O O O W Lu O Lu O O O O O O W O O W", "tags": "11101010011010101100010010001110100001111110111101101010100001010011101011112111111121212122222122121222122212212221111121112221112222112212212111111111111111111111111111111", "positions_angstrom": [[1.507, 8.445, 13.269], [6.342, 9.682, 10.618], [2.074, 7.256, 12.274], [6.634, 8.382, 7.751], [5.537, 1.537, 13.181], [3.826, 2.789, 9.066], [7.617, 9.559, 11.585], [9.465, 2.589, 8.518], [0.504, 2.255, 8.055], [8.472, 7.266, 12.741], [1.689, 7.534, 10.699], [0.215, 10.23, 8.012], [5.201, 8.725, 11.231], [9.564, 5.928, 6.331], [5.885, 0.742, 10.645], [0.152, 10.073, 6.377], [10.412, 3.567, 12.126], [8.09, 3.966, 11.104], [8.408, 1.641, 6.082], [4.251, 2.934, 7.526], [5.741, 6.997, 7.753], [4.765, 9.57, 13.648], [5.97, 5.375, 7.674], [7.142, 5.053, 6.61], [6.502, 5.906, 11.474], [5.689, 0.572, 6.344], [8.088, 7.968, 7.208], [10.138, 7.206, 8.642], [9.12, 2.818, 11.515], [1.52, 5.75, 12.609], [6.64, 4.502, 10.689], [8.391, 1.663, 7.717], [2.769, 2.503, 10.304], [6.766, 9.087, 9.193], [2.854, 0.858, 6.39], [1.548, 0.157, 5.717], [4.211, 0.313, 5.674], [1.626, 1.32, 10.122], [0.168, 7.183, 10.152], [7.472, 5.092, 13.824], [5.646, 3.357, 11.222], [10.313, 7.729, 14.991], [2.064, 3.914, 10.7], [4.683, 4.481, 7.227], [8.869, 8.696, 12.115], [4.911, 8.231, 12.747], [6.037, 7.373, 13.51], [9.401, 2.125, 10.072], [3.076, 2.492, 6.464], [5.669, 0.297, 14.209], [10.477, 5.624, 10.559], [6.43, 4.784, 9.109], [9.82, 8.342, 10.884], [9.149, 4.119, 8.122], [7.138, 6.357, 12.909], [2.651, 0.53, 8.0], [3.638, 7.273, 12.579], [9.586, 7.378, 7.108], [9.504, 0.503, 5.683], [8.792, 3.213, 5.683], [6.974, 1.133, 5.493], [3.614, 1.874, 11.516], [6.045, 9.573, 6.838], [5.215, 1.861, 11.636], [5.433, 1.809, 7.38], [8.686, 4.574, 6.628], [8.624, 1.738, 12.626], [8.714, 0.554, 13.741], [0.9, 4.695, 11.525], [1.196, 0.878, 8.634], [7.289, 10.493, 14.3], [10.424, 8.464, 6.211], [8.591, 2.537, 21.984], [3.039, 5.718, 20.109], [4.859, 0.759, 18.292], [6.803, 9.034, 21.646], [10.248, 1.267, 23.884], [3.336, 4.032, 21.317], [5.012, 7.943, 22.066], [8.339, 5.005, 21.268], [0.718, 9.139, 18.971], [6.71, 3.909, 21.645], [1.322, 1.385, 20.218], [4.99, 1.55, 20.14], [6.748, 5.046, 25.272], [3.215, 1.09, 20.866], [5.0, 8.998, 25.637], [4.954, 2.726, 21.998], [5.0, 7.63, 24.166], [2.093, 3.231, 19.758], [3.244, 3.796, 23.686], [6.748, 6.514, 23.878], [10.252, 3.796, 23.689], [10.248, 5.045, 25.275], [3.246, 1.267, 23.881], [6.357, 1.751, 17.009], [4.995, 3.749, 25.637], [1.501, 8.995, 25.638], [2.08, 7.676, 21.997], [10.247, 6.515, 23.882], [2.011, 0.331, 18.344], [1.5, 3.748, 25.649], [1.497, 0.938, 25.699], [8.498, 0.941, 25.698], [0.62, 8.867, 16.87], [8.494, 6.193, 25.696], [6.755, 3.794, 23.689], [4.999, 0.939, 25.691], [0.352, 5.815, 16.969], [4.999, 2.38, 24.165], [6.756, 9.043, 23.683], [3.262, 1.049, 16.968], [1.498, 7.63, 24.164], [1.497, 6.191, 25.696], [8.499, 7.632, 24.164], [10.2, 3.921, 21.567], [9.38, 7.932, 18.305], [6.701, 7.842, 20.009], [8.263, 6.294, 16.362], [10.456, 7.877, 20.624], [10.248, 10.292, 25.269], [3.404, 9.521, 21.514], [1.529, 9.883, 20.735], [7.216, 2.445, 15.384], [3.25, 6.516, 23.882], [6.75, 10.295, 25.268], [10.25, 9.044, 23.682], [5.337, 10.424, 21.318], [4.882, 6.927, 20.231], [8.306, 7.764, 22.071], [1.497, 2.382, 24.173], [8.5, 2.384, 24.171], [3.247, 10.291, 25.268], [8.503, 3.75, 25.648], [4.58, 3.481, 19.442], [5.17, 5.23, 21.465], [3.247, 5.044, 25.273], [6.752, 1.266, 23.878], [5.099, 0.561, 15.708], [5.0, 6.192, 25.699], [8.502, 8.998, 25.639], [7.504, 4.38, 15.648], [3.247, 9.043, 23.681], [1.183, 2.441, 21.999], [1.486, 5.105, 21.9], [1.516, 8.817, 15.136], [2.158, 0.025, 15.442], [3.778, 8.515, 19.885], [9.789, 7.162, 16.666], [9.518, 9.758, 13.167], [7.83, 1.074, 18.35], [8.541, 1.397, 20.007], [1.647, 7.271, 18.947], [9.65, 3.783, 15.673], [1.47, 2.535, 16.894], [5.588, 5.874, 18.632], [6.907, 2.432, 20.199], [6.796, 3.617, 17.62], [10.045, 0.279, 19.473], [1.353, 6.656, 20.696], [1.568, 4.672, 18.339], [8.064, 0.059, 21.072], [8.619, 6.849, 20.213], [3.289, 5.105, 17.32], [5.613, 5.091, 15.98], [9.734, 1.035, 14.972], [9.956, 2.674, 19.885], [10.536, 5.36, 19.949], [2.781, 7.804, 15.595], [0.333, 2.484, 15.443], [1.355, 2.883, 14.156], [4.424, 2.749, 16.844], [4.958, 4.538, 17.586]]}, "run_times": ["melt and quench of 2 cells with the learned potential PET-MAD, 64 runs (173 atoms): 2,756 to 6,761 s each on 4 vCPUs (AMD EPYC, Intel Xeon).", "r²SCAN relaxation, 127 runs (173 atoms): 136 to 1,190 s each on 16 vCPUs (AMD EPYC, Intel Xeon).", "HSE06 single point, 4 runs (173 atoms): 491 to 932 s each on 16 vCPUs (AMD EPYC, Intel Xeon)."]}